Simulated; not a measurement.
{"formula": "Y5Ru2Sb", "space_group": "I4/mcm", "property": "orbital make-up of the electronic states", "method": {"name": "r²SCAN, with Löwdin's projections of the states", "program": "our DFT code", "known_error": "In our tests on 61 crystals, our DFT code and VASP agreed within 0.05 eV on a centre and 1 point on a share nine times in ten, but another choice of orbitals often changes a share by 10 to 60% of itself, and typically moves a centre by 0.1 eV, or by 0.3 for an early metal's d and 0.7 for a metal's p."}, "notes": ["Our DFT code projects the states on free atoms' orbitals, made orthogonal by Löwdin's method, and our own script averages over energy, so counts and shares are approximate.", "A shell's centre is the mean energy of the middle 80% of its filled states, over all its element's atoms, and its marks are the means around their 10% and 90% points. Its count includes its share of the bonds, so a formally empty shell has one too.", "Energies are from the Fermi level, and states are counted down to −12 eV, or −17 for Y 4d, Sb 5s and Sb 5p. A shell may have gaps between its marks, so its centre is a mean and needn't be a level. Weight in a distant band can pull a mark far out, and the centre too.", "Densities of states are of both spins, and are converged to about 5%, except beside narrow peaks and in dips. Those at the Fermi level are averaged over about 0.1 eV, so beside a steep edge they take in its tail.", "The rest of the states lies in shells that aren't named, such as most elements' outer s, or in no orbital, as between the atoms. Most metals' empty p shells aren't projected on, so their neighbours' counts and shares take in part of that weight.", "The d shell of Y is wide enough to take in part of the neighbours' states, so its weight in the filled states and at the Fermi level can be too high.", "These states are calculated without spin–orbit coupling, which would split Sb 5p."], "structure": {"cell": {"a": 7.713, "c": 13.535}, "sites": [["Y", "4c", 0, 0, 0], ["Y", "16l", 0.1576, 0.6576, 0.1348], ["Ru", "8h", 0.3614, 0.8614, 0], ["Sb", "4a", 0, 0, 0.25]], "relaxed_in": "r²SCAN", "starting_structure": "a calculated one from the Alexandria database"}, "values": {"filled_shells": {"Y 4d": {"electrons_per_atom": 2.0, "centre_eV": -1.91, "lower_mark_eV": -3.7, "upper_mark_eV": -0.3}, "Ru 4d": {"electrons_per_atom": 7.5, "centre_eV": -1.85, "lower_mark_eV": -2.8, "upper_mark_eV": -0.9}, "Sb 5s": {"electrons_per_atom": 1.5, "centre_eV": -9.84, "lower_mark_eV": -10.0, "upper_mark_eV": -8.2}, "Sb 5p": {"electrons_per_atom": 3.9, "centre_eV": -3.09, "lower_mark_eV": -4.2, "upper_mark_eV": -1.3}}, "states_at_the_fermi_level_per_eV_per_atom": 0.82, "mean_states_per_eV_per_atom_in_ranges_from_the_fermi_level": {"−1.5 to 0 eV": 0.86, "−0.3 to 0 eV": 0.78, "0 to 0.3 eV": 0.73, "0 to 1.5 eV": 0.95}, "shares_at_the_fermi_level_percent": {"Y 4d": 62, "Ru 4d": 18, "Sb 5p": 3, "the rest": 18}, "states_at_the_fermi_level_per_eV_per_atom_of_its_element": {"Y 4d": 0.8, "Ru 4d": 0.57, "Sb 5s": 0.014, "Sb 5p": 0.21}}, "ground_state": {"method": "r²SCAN", "program": "our DFT code", "energy_above_hull_meV_per_atom": 31, "magnetic_order": "none"}, "notes_on_the_results": {"notes": ["Within 1.5 eV of the Fermi level the density of states, per eV and atom and averaged over about 0.1 eV, is highest (1.65) at −1.20 eV. It stays above half of that from −2.78 to −0.98 eV, which reaches beyond those 1.5 eV. Within 1.5 eV of the Fermi level it is lowest (0.41) at −0.65 eV."]}, "run_times": {"this_property": ["Our DFT code, r²SCAN single point with density of states (16 atoms, 6×6×6 k-mesh, 10×10×10 k-mesh for the density of states): 35 s on 16 vCPUs (AMD EPYC)."]}}